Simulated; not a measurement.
{"formula": "Y2MgRh4Ga3", "space_group": "P-4m2", "property": "orbital make-up of the electronic states", "method": {"name": "r²SCAN, with Löwdin's projections of the states", "program": "our DFT code", "known_error": "In our tests on 61 crystals, our DFT code and VASP agreed within 0.05 eV on a centre and 1 point on a share nine times in ten, but another choice of orbitals often changes a share by 10 to 60% of itself, and typically moves a centre by 0.1 eV, or by 0.3 for an early metal's d and 0.7 for a metal's p."}, "notes": ["Our DFT code projects the states on free atoms' orbitals, made orthogonal by Löwdin's method, and our own script averages over energy, so counts and shares are approximate.", "A shell's centre is the mean energy of the middle 80% of its filled states, over all its element's atoms, and its marks are the means around their 10% and 90% points. Its count includes its share of the bonds, so a formally empty shell has one too.", "Energies are from the Fermi level, and states are counted down to −12 eV, or −17 for Y 4d, Ga 4s and Ga 4p. A shell may have gaps between its marks, so its centre is a mean and needn't be a level. Weight in a distant band can pull a mark far out, and the centre too.", "Densities of states are of both spins, and are converged to about 5%, except beside narrow peaks and in dips. Those at the Fermi level are averaged over about 0.1 eV, so beside a steep edge they take in its tail.", "The rest of the states lies in shells that aren't named, such as most elements' outer s, or in no orbital, as between the atoms. Most metals' empty p shells aren't projected on, so their neighbours' counts and shares take in part of that weight.", "The d shell of Y is wide enough to take in part of the neighbours' states, so its weight in the filled states and at the Fermi level can be too high."], "values": {"filled_shells": {"Y 4d": {"electrons_per_atom": 1.8, "centre_eV": -2.61, "lower_mark_eV": -6.2, "upper_mark_eV": -0.4}, "Rh 4d": {"electrons_per_atom": 8.5, "centre_eV": -2.45, "lower_mark_eV": -4.0, "upper_mark_eV": -1.3}, "Ga 4s": {"electrons_per_atom": 1.2, "centre_eV": -7.05, "lower_mark_eV": -8.2, "upper_mark_eV": -3.1}, "Ga 4p": {"electrons_per_atom": 2.3, "centre_eV": -3.05, "lower_mark_eV": -4.8, "upper_mark_eV": -0.6}}, "states_at_the_fermi_level_per_eV_per_atom": 0.45, "mean_states_per_eV_per_atom_in_ranges_from_the_fermi_level": {"−1.5 to 0 eV": 0.55, "−0.3 to 0 eV": 0.44, "0 to 0.3 eV": 0.44, "0 to 1.5 eV": 0.57}, "shares_at_the_fermi_level_percent": {"Rh 4d": 31, "Ga 4p": 29, "Y 4d": 26, "Ga 4s": 4, "the rest": 11}, "states_at_the_fermi_level_per_eV_per_atom_of_its_element": {"Y 4d": 0.57, "Rh 4d": 0.34, "Ga 4s": 0.053, "Ga 4p": 0.43}}, "structure": {"cell": {"a": 4.185, "c": 10.285}, "sites": [["Y", "2g", 0, 0.5, 0.2669], ["Mg", "1a", 0, 0, 0], ["Rh", "1c", 0.5, 0.5, 0.5], ["Rh", "1d", 0, 0, 0.5], ["Rh", "2g", 0, 0.5, 0.8598], ["Ga", "1b", 0.5, 0.5, 0], ["Ga", "2g", 0, 0.5, 0.624]], "relaxed_in": "r²SCAN", "starting_structure": "a calculated one from the Alexandria database"}, "ground_state": {"method": "r²SCAN", "program": "our DFT code", "energy_above_hull_meV_per_atom": 48, "magnetic_order": "none"}, "notes_on_the_results": {"notes": ["Within 1.5 eV of the Fermi level the density of states, per eV and atom and averaged over about 0.1 eV, is highest (1.10) at the lower end of that range. Within 1.5 eV of the Fermi level it is lowest (0.33) at −0.45 eV."]}, "run_times": {"this_property": ["Our DFT code, r²SCAN single point with density of states (10 atoms, 324 k-points, 1,792-point k-mesh for the density of states): 41 s on 16 vCPUs (AMD EPYC)."]}}